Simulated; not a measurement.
{"formula": "ScSe5", "space_group": "Cmcm", "property": "Bader charges", "method": {"name": "r²SCAN+rVV10, with Bader's analysis of the density", "program": "our DFT code", "known_error": "In our tests on over 100 crystals, our DFT code's and VASP's mean charges of an element differed by 0.01 e in the median, and by about 0.3 e at most, in perchlorates, where our DFT code's match a calculation with all the electrons."}, "notes": ["Sites are numbered by element in the order of the structure's list, and are given only where an element's atoms differ by 0.05 e or more.", "A Bader charge is not an oxidation state: in a salt it's usually smaller, and in an alloy it also counts how the atoms share the space.", "Our own script averages the atoms' charges, and gives any maximum of the density on a bond between two like atoms of a non-metal or metalloid to those atoms.", "Electrons between the atoms, as in an electride, count as an atom's unless the density has a maximum there."], "values": {"mean_charges_e": {"Sc": 1.7, "Se": -0.34}, "charges_of_unlike_sites_e": {"Se1": -0.59, "Se2": -0.15, "Se3": -0.4}, "mean_basin_volumes_Å3": {"Sc": 10.3, "Se": 28.6}}, "structure": {"cell": {"a": 3.52, "b": 14.296, "c": 12.259}, "sites": [["Sc", "4c", 0, 0.1765, 0.25], ["Se", "4c", 0, 0.82, 0.25], ["Se", "8f", 0, 0.2835, 0.0632], ["Se", "8f", 0, 0.449, 0.6554]], "relaxed_in": "r²SCAN+rVV10", "starting_structure": "a calculated one from the Alexandria database"}, "ground_state": {"method": "r²SCAN+rVV10", "program": "our DFT code", "energy_above_hull_meV_per_atom": 128, "magnetic_order": "none"}, "run_times": {"this_property": ["Our DFT code, r²SCAN+rVV10 single point with Bader charges (12 atoms, 324 k-points): 15 s on 16 vCPUs (AMD EPYC)."]}}